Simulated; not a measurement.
{"formula": "Y2Ni3RuGa4", "space_group": "P-4m2", "property": "orbital make-up of the electronic states", "method": {"name": "r²SCAN, with Löwdin's projections of the states", "program": "our DFT code", "known_error": "In our tests on 61 crystals, our DFT code and VASP agreed within 0.05 eV on a centre and 1 point on a share nine times in ten, but another choice of orbitals often changes a share by 10 to 60% of itself, and typically moves a centre by 0.1 eV, or by 0.3 for an early metal's d and 0.7 for a metal's p."}, "notes": ["Our DFT code projects the states on free atoms' orbitals, made orthogonal by Löwdin's method, and our own script averages over energy, so counts and shares are approximate.", "A shell's centre is the mean energy of the middle 80% of its filled states, over all its element's atoms, and its marks are the means around their 10% and 90% points. Its count includes its share of the bonds, so a formally empty shell has one too.", "Energies are from the Fermi level, and states are counted down to −12 eV, or −17 for Y 4d, Ga 4s and Ga 4p. A shell may have gaps between its marks, so its centre is a mean and needn't be a level. Weight in a distant band can pull a mark far out, and the centre too.", "Densities of states are of both spins, and are converged to about 5%, except beside narrow peaks and in dips. Those at the Fermi level are averaged over about 0.1 eV, so beside a steep edge they take in its tail.", "The rest of the states lies in shells that aren't named, such as most elements' outer s, or in no orbital, as between the atoms. Most metals' empty p shells aren't projected on, so their neighbours' counts and shares take in part of that weight.", "The d shell of Y is wide enough to take in part of the neighbours' states, so its weight in the filled states and at the Fermi level can be too high."], "structure": {"cell": {"a": 4.138, "c": 9.577}, "sites": [["Y", "2g", 0, 0.5, 0.2438], ["Ni", "1a", 0, 0, 0], ["Ni", "2g", 0, 0.5, 0.6242], ["Ru", "1b", 0.5, 0.5, 0], ["Ga", "1c", 0.5, 0.5, 0.5], ["Ga", "1d", 0, 0, 0.5], ["Ga", "2g", 0, 0.5, 0.8678]], "relaxed_in": "r²SCAN", "starting_structure": "a calculated one from the Alexandria database"}, "values": {"filled_shells": {"Y 4d": {"electrons_per_atom": 2.0, "centre_eV": -2.61, "lower_mark_eV": -6.8, "upper_mark_eV": -0.3}, "Ni 3d": {"electrons_per_atom": 8.9, "centre_eV": -1.9, "lower_mark_eV": -3.1, "upper_mark_eV": -1.0}, "Ru 4d": {"electrons_per_atom": 7.5, "centre_eV": -2.08, "lower_mark_eV": -4.2, "upper_mark_eV": -0.7}, "Ga 4s": {"electrons_per_atom": 1.2, "centre_eV": -6.85, "lower_mark_eV": -8.9, "upper_mark_eV": -3.0}, "Ga 4p": {"electrons_per_atom": 2.3, "centre_eV": -2.95, "lower_mark_eV": -6.3, "upper_mark_eV": -0.6}}, "states_at_the_fermi_level_per_eV_per_atom": 0.49, "mean_states_per_eV_per_atom_in_ranges_from_the_fermi_level": {"−1.5 to 0 eV": 0.88, "−0.3 to 0 eV": 0.57, "0 to 0.3 eV": 0.52, "0 to 1.5 eV": 0.48}, "shares_at_the_fermi_level_percent": {"Ga 4p": 29, "Y 4d": 26, "Ni 3d": 25, "Ru 4d": 10, "Ga 4s": 3, "the rest": 6}, "states_at_the_fermi_level_per_eV_per_atom_of_its_element": {"Y 4d": 0.65, "Ni 3d": 0.41, "Ru 4d": 0.51, "Ga 4s": 0.037, "Ga 4p": 0.36}}, "ground_state": {"method": "r²SCAN", "program": "our DFT code", "energy_above_hull_meV_per_atom": 9, "magnetic_order": "none"}, "notes_on_the_results": {"notes": ["Within 1.5 eV of the Fermi level the density of states, per eV and atom and averaged over about 0.1 eV, is highest (2.07) at the lower end of that range. Within 1.5 eV of the Fermi level it is lowest (0.35) at +1.30 eV."]}, "run_times": {"this_property": ["Our DFT code, r²SCAN single point with density of states (10 atoms, 324 k-points, 1,792-point k-mesh for the density of states): 34 s on 16 vCPUs (AMD EPYC)."]}}